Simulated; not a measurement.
{"formula": "Ba2SI2", "space_group": "R-3m", "property": "relaxed structure and formation energy", "method": {"name": "r²SCAN+rVV10", "program": "dft", "known_error": "On layered crystals in our tests, it missed measured formation enthalpies by 0.08 eV per atom and volumes by 1.9% on average. Its competing phases and elements may have used any of our builds. Put on one zero, their energies agreed within 0.13 meV per atom in nine of ten, but about one magnetic run in fifty ended in another state."}, "notes": ["A learned potential took the relaxation's first steps, and DFT finished it. No distortion of lower symmetry was looked for, except any that an order of spins or orbitals brings, so the crystal may be unstable against one.", "The values with spin–orbit coupling rest on a further run, with no atom moved. All the others leave it out.", "The hull is built from a list of measured and predicted phases of these elements, in the same method. Most of those were relaxed by a learned potential and then loosely by DFT, which in a few left the potential's cell as it was.", "The formation energy is relative to bcc Ba, orthorhombic S₈ and solid I₂.", "Our list of phases has no other structure of this formula, so none was compared.", "The gap in r²SCAN+rVV10 is typically 20 to 30% too narrow, by our tests.", "With spin–orbit coupling a gap in r²SCAN+rVV10 is usually too narrow, so it needn't be nearer the real one than the gap without."], "structure": {"cell": {"a": 4.747, "c": 32.587}, "sites": [["Ba", "6c", 0, 0, 0.3874], ["S", "3a", 0, 0, 0], ["I", "6c", 0, 0, 0.2176]], "relaxed_in": "r²SCAN+rVV10", "before_relaxation": {"source": "a calculated one from the Alexandria database", "space_group": "R-3m", "cell": {"a": 4.821, "c": 34.706}, "sites": [["Ba", "6c", 0, 0, 0.3846], ["S", "3a", 0, 0, 0], ["I", "6c", 0, 0, 0.2242]]}}, "values": {"formation_energy_eV_per_atom": -2.138, "energy_above_hull_meV_per_atom": 99, "cohesive_energy_eV_per_atom": 4.23, "band_gap_eV": 3.03, "gap_is_direct": false, "least_direct_gap_eV": 3.29, "density_g_per_cm3": 4.39, "volume_Å3_per_atom": 42.39, "magnetic_order": "none", "formation_energy_with_spin_orbit_eV_per_atom": -2.129, "band_gap_with_spin_orbit_eV": 2.84, "least_direct_gap_with_spin_orbit_eV": 3.07, "dimensions_of_bonding": 2, "is_polar": false, "nearest_neighbours_Å": {"Ba–S": 3.26, "Ba–I": 3.4}, "neighbours": {"Ba": "3 S at 3.26 Å and 3 I at 3.40 Å [BaS₃I₃ octahedron]", "S": "6 Ba at 3.26 Å", "I": "3 Ba at 3.40 Å"}, "lowest_mixture_of_other_formulas": [{"formula": "BaI2", "space_group": "Pnma", "share_of_atoms": 0.6, "formation_energy_eV_per_atom": -2.096, "structure_is_from": "the Materials Project"}, {"formula": "BaS", "space_group": "Fm-3m", "share_of_atoms": 0.4, "formation_energy_eV_per_atom": -2.448, "structure_is_from": "the Materials Project"}], "energy_above_that_mixture_meV_per_atom": 99}, "notes_on_the_results": {"notes": ["Through its 3 S and 3 I, Ba shares edges with 9 Ba, and corners with 3 Ba (Ba–S–Ba 180°).", "The strongest bonds, judged by their lengths, form layers, and the shortest contact between those is I–I at 4.31 Å.", "No moments survive from a start with parallel spins.", "The band gap is indirect, from Γ to the zone-boundary point k = (0, 0.5, 1). The least direct gap lies at the zone-boundary point k = (0.5, 0, 0.5). Here k is in the reciprocal axes of the conventional cell."]}, "run_times": {"relaxation_and_ground_state": ["The learned potential PET-MAD, first guess at the structure, which DFT may not use (5 atoms): 15 s on 4 vCPUs (Intel Xeon).", "r²SCAN+rVV10 single point, 2 runs (5 atoms, 49 k-points): 8 s (spin-polarised) and 8 s on 4 vCPUs (Intel Xeon).", "r²SCAN+rVV10 relaxation (5 atoms, 49 k-points, 7 steps): 18 s on 4 vCPUs (Intel Xeon).", "r²SCAN+rVV10 relaxation (5 atoms, 242 k-points, 2 steps): 11 s on 16 vCPUs (Intel Xeon).", "r²SCAN+rVV10 single point with band energies, 2 runs (5 atoms, 49 k-points): 9 s (bands at 40 k-points) and 11 s (bands at 57 k-points) on 4 vCPUs (Intel Xeon).", "r²SCAN+rVV10+SOC single point with band energies (5 atoms, 49 k-points, bands at 9 k-points): 17 s on 4 vCPUs (Intel Xeon).", "r²SCAN+rVV10+SOC single point with band energies (5 atoms, 49 k-points, with a search for the band edges over many further k-points): 21 s on 16 vCPUs (Intel Xeon).", "Together these used 14 vCPU-minutes."]}}